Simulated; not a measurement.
{"formula": "Zr2As5", "space_group": "Cmcm", "property": "optical response and colour of a metal", "method": {"name": "r²SCAN+rVV10", "program": "dft", "known_error": "In our tests on 21 metals, its reflectance near 633 nm missed the measured one by 4 percentage points in the median, but by 19 to 28 in copper, TiN and AuAl₂, and in an earlier test by 38 in VN."}, "notes": ["The spectrum is that of independent particles, without local fields or spin–orbit coupling. The free electrons' damping isn't calculated, but taken as 0.1 eV. The transitions between bands are smeared by 0.1 eV, and their lifetimes, which would smooth peaks and dips, are left out.", "A reflectance is a flat surface's at normal incidence, and the colour is that of its mirror reflection in daylight. They and ε are means over polarisations. The film is free-standing and has that mean ε, and the sunlight is AM1.5G. The sphere is far smaller than the wavelength, and a value for a range is a mean over photon energy. The dip is the lowest clear local minimum from 390 to 750 nm, and its place is only rough.", "Local fields would change ε most for light polarised perpendicular to its layers.", "The lowest plasmon is taken as the first energy at which ε₁ rises through zero with an ε₂ under 2, or under 5 if that zero is sharp. The strongest peak of energy loss can lie far higher. Over 8 eV ε₁ often grazes zero, so the plasmon can be many eV wide, and another zero could have counted. Its energy hasn't been tested against measurement."], "structure": {"cell": {"a": 3.706, "b": 40.205, "c": 3.71}, "sites": [["Zr", "4c", 0, 0.1007, 0.25], ["Zr", "4c", 0, 0.3048, 0.25], ["As", "4c", 0, 0.172, 0.25], ["As", "4c", 0, 0.3762, 0.25], ["As", "4c", 0, 0.5451, 0.25], ["As", "4c", 0, 0.75, 0.25], ["As", "4c", 0, 0.9569, 0.25]], "relaxed_in": "r²SCAN+rVV10", "starting_structure": "a calculated one from the Open Quantum Materials Database"}, "values": {"unscreened_plasma_energy_of_free_electrons_eV": 4.06, "least_unscreened_plasma_energy_over_polarisations_eV": 1.17, "polarisation_of_plasmon_and_onset": "along a", "lowest_plasmon_eV": 18.75, "interband_onset_eV": null, "reflectance_percent": {"450 nm": 51, "550 nm": 53, "633 nm": 54, "650 nm": 54}, "permittivity_at_633_nm": {"ε1": 0.57, "ε2": 18}, "dip_in_reflectance": {"wavelength_nm": 720, "reflectance_percent": 50}, "interband_ε2": {"0.5 eV": 102, "0.75 eV": 42, "1 eV": 22, "1.25 eV": 17, "1.5 eV": 13, "2 eV": 18, "3 eV": 15, "5 eV": 12}, "colour_CIELAB": {"L*": 78, "a*": 0, "b*": 2, "C*": 2}, "sunlight_absorbed_by_an_opaque_piece_percent": 41, "daylight_through_a_10_nm_film_percent": 27, "width_of_hyperbolic_range_eV": 0.49, "absorption_of_a_small_sphere_in_water_um2_per_um3": {"400 to 700 nm": 13, "700 to 1350 nm": 4.6}, "mean_interband_ε2_from_800_to_2500_nm": 31}, "ground_state": {"method": "r²SCAN+rVV10", "program": "dft", "energy_above_hull_meV_per_atom": 92, "magnetic_order": "none"}, "notes_on_the_results": {"notes": ["The free electrons' plasma energy is 4.06 eV (4.9 along a, 1.2 along b and 4.9 along c). The plasmon is given for light polarised along a, where the crystal conducts best. That polarisation's ε₁ first rises through zero at 3.43 eV, but with an ε₂ of 14 that is too damped to count as a plasmon. The lowest zero that is sharp, or has little loss, is the plasmon at 18.75 eV.", "Up to 8 eV, the mean ε₂ of the transitions between bands has a local peak of 19 at 1.9 eV. For light polarised along a, the ε₂ of the transitions between bands is already over 1 at 0.3 eV, the lowest energy that is looked at, so no onset is given. A clear window, in which it stays under 1 just above the plasmon, is looked for only where the plasmon lies under 5 eV.", "At 633 nm, by axis, ε is −5.9 + 23i along a, 15 + 9.5i along b and −7.3 + 22i along c. Depending on the polarisation, it reflects 61% along a, 40% along b and 62% along c, a contrast of 23 points by the unrounded values.", "Between 0.5 and 5 eV, a small sphere of it in water absorbs with its most prominent peak at 1.64 eV, where its cross-section for each volume is 8.4 μm² per μm³ and ε is −6.8 + 16i for the polarisation that absorbs most. By 5 eV that cross-section has risen further, to 43. The sphere's plasmon needs ε₁ near −3.5 and a small ε₂.", "From 1.00 eV to 1.49 eV the crystal is hyperbolic: ε₁ is negative for one polarisation and positive for another, and in both larger in size than ε₂. The loss matters least at 1.31 eV, where ε is −25 + 22i along a, 11 + 8.7i along b and −24 + 19i along c. Its lower end is set by the positive ε₁, and just beyond it ε is 10 + 11i along b. Its upper end is set by the negative ε₁, and just beyond it ε is −16 + 16i along a."]}, "run_times": {"this_property": ["r²SCAN+rVV10 single point with independent-particle optics (14 atoms, 480 k-points, 240-point k-mesh for the optics, 200 bands, k·p interpolation between the k-points): 1.8 min on 16 vCPUs (Intel Xeon)."]}}